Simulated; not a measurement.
{"series": "CH3CH(CH3)NC(CH3)N* → CH3CH(CH3)NCCH3* + N*, on the clean faces of conductors", "what_changes": "the face", "about": "These values are gathered from the members' own records, and the series may have further members that aren't given here. A pair of members is compared in the methods that have both. The methods disagree on it if two put it in opposite orders, each by more than any stated margin, and it's otherwise too close to tell if one is within that margin. Signs are counted likewise. A percentage is null where the mean size is within the margin. Agreement between methods doesn't show that they're right.", "quantities": [{"quantity": "the reaction's energy, in eV", "methods_and_checks": ["Plane-wave PAW DFT. rev-vdW-DF2 made the structures and vibrations, from starts that learned potentials proposed, and r²SCAN+rVV10, optB88-vdW and RPBE are single points on those structures. optB88-vdW is close kin to rev-vdW-DF2, so their agreement shows little, and RPBE has no dispersion, so it binds large fragments too weakly. A star marks what is adsorbed. Each fragment is alone in its cell on a clean face, where a film that grows is crowded and rough. Energies are electronic, with no zero-point energy unless they say so. Against 9 binding energies of H, O and small molecules on Ru, Rh and Ir, derived from measurements, the mean absolute error was 0.33 eV (29% of the mean size) in rev-vdW-DF2, 0.49 (43%) in r²SCAN+rVV10, 0.33 (29%) in optB88-vdW and 0.29 (25%) in RPBE. In rev-vdW-DF2, all of them were too strong. RPBE's error is mostly that of NH₃ and two alkanes, which it binds too weakly or not at all. In rev-vdW-DF2, 7 differences between them of over 0.2 eV (0.61 on average) were 25% off, and 100% had the right sign. So rev-vdW-DF2 missed our pass mark (0.2 eV and 25%, with differences under 50% off and 85% right in sign). Trends between faces are barely tested. No measured case had a halogen, a precursor or a large ligand, or was on Mo or a compound."], "members": [{"member": "θ-CuAl₂(001)", "rev-vdW-DF2": 0.09, "r²SCAN+rVV10": 0.21, "optB88-vdW": -0.04, "RPBE": 0.2}, {"member": "θ-CuAl₂(101)", "note": "N* moves an atom of the slab by 0.82 Å, so it doesn't simply lie on the face as that was cut.", "rev-vdW-DF2": -0.06, "r²SCAN+rVV10": 0.06, "optB88-vdW": -0.19, "RPBE": 0.29}], "agreement": {"margin": 0.05, "all methods but RPBE": {"on_each_member's_sign": {"agree": 0, "disagree": 1, "too_close_to_tell": 1}, "on_each_pair's_order": {"agree": 1, "disagree": 0}}, "all methods": {"on_each_member's_sign": {"agree": 0, "disagree": 1, "too_close_to_tell": 1}, "on_each_pair's_order": {"agree": 0, "disagree": 1}}, "r²SCAN+rVV10 against rev-vdW-DF2": {"on_each_member's_sign": {"agree": 1, "disagree": 1}, "on_each_pair's_order": {"agree": 1, "disagree": 0}, "mean_difference": 0.12, "mean_absolute_difference_as_percent_of_the_mean_size": 160.0, "mean_absolute_difference_in_changes_between_members_as_percent_of_their_mean_size": 0.0}, "optB88-vdW against rev-vdW-DF2": {"on_each_member's_sign": {"agree": 1, "disagree": 0, "too_close_to_tell": 1}, "on_each_pair's_order": {"agree": 1, "disagree": 0}, "mean_difference": -0.13, "mean_absolute_difference_as_percent_of_the_mean_size": 173.3, "mean_absolute_difference_in_changes_between_members_as_percent_of_their_mean_size": 0.0}, "RPBE against rev-vdW-DF2": {"on_each_member's_sign": {"agree": 1, "disagree": 1}, "on_each_pair's_order": {"agree": 0, "disagree": 1}, "mean_difference": 0.23, "mean_absolute_difference_as_percent_of_the_mean_size": 306.7, "mean_absolute_difference_in_changes_between_members_as_percent_of_their_mean_size": 160.0}}}, {"quantity": "the barrier, as the rise from the reactants to the highest of them, the top and the products, in eV", "methods_and_checks": ["Plane-wave PAW DFT. rev-vdW-DF2 made the structures and vibrations, from starts that learned potentials proposed, and r²SCAN+rVV10, optB88-vdW and RPBE are single points on those structures. optB88-vdW is close kin to rev-vdW-DF2, so their agreement shows little, and RPBE has no dispersion, so it binds large fragments too weakly. A star marks what is adsorbed. Each fragment is alone in its cell on a clean face, where a film that grows is crowded and rough. Energies are electronic, with no zero-point energy unless they say so. Against 15 barriers of small molecules on Ru, Rh, Ir and NiAl, derived from measurements (three are those of functionals that match molecular beams, one of them RPBE), the mean absolute error was 0.41 eV (46% of the mean size) in rev-vdW-DF2, 0.50 (55%) in r²SCAN+rVV10, 0.35 (39%) in optB88-vdW and 0.16 (18%) in RPBE. On average rev-vdW-DF2 put the 7 from the gas 0.56 eV (77%) too low, the 5 splittings on the surface 0.29 eV (31%) too low and the 3 recombinations 0.28 eV (22%) too high. In rev-vdW-DF2, 29 differences between them of over 0.2 eV (0.87 on average) were 58% off, and 86% had the right sign. So rev-vdW-DF2 missed our pass mark (0.2 eV and 25%, with differences under 50% off and 85% right in sign). RPBE met it. Trends between faces are barely tested. No measured case had a halogen, a precursor or a large ligand, or was on Mo or a silicide."], "members": [{"member": "θ-CuAl₂(001)", "rev-vdW-DF2": 0.94, "r²SCAN+rVV10": 1.15, "optB88-vdW": 0.84, "RPBE": 1.09}, {"member": "θ-CuAl₂(101)", "note": "N* moves an atom of the slab by 0.82 Å, so it doesn't simply lie on the face as that was cut. The top moves an atom of the slab by 0.82 Å, so it doesn't simply lie on the face as that was cut. The minimum just after the top lies 0.25 eV below the products apart, so the way back from there is that much higher.", "rev-vdW-DF2": 1.06, "r²SCAN+rVV10": 1.23, "optB88-vdW": 1.01, "RPBE": 1.46}], "agreement": {"margin": 0.05, "all methods but RPBE": {"on_each_member's_sign": {"agree": 2, "disagree": 0}, "on_each_pair's_order": {"agree": 1, "disagree": 0}}, "all methods": {"on_each_member's_sign": {"agree": 2, "disagree": 0}, "on_each_pair's_order": {"agree": 1, "disagree": 0}}, "r²SCAN+rVV10 against rev-vdW-DF2": {"on_each_member's_sign": {"agree": 2, "disagree": 0}, "on_each_pair's_order": {"agree": 1, "disagree": 0}, "mean_difference": 0.19, "mean_absolute_difference_as_percent_of_the_mean_size": 19.0, "mean_absolute_difference_in_changes_between_members_as_percent_of_their_mean_size": 33.3}, "optB88-vdW against rev-vdW-DF2": {"on_each_member's_sign": {"agree": 2, "disagree": 0}, "on_each_pair's_order": {"agree": 1, "disagree": 0}, "mean_difference": -0.075, "mean_absolute_difference_as_percent_of_the_mean_size": 7.5, "mean_absolute_difference_in_changes_between_members_as_percent_of_their_mean_size": 41.7}, "RPBE against rev-vdW-DF2": {"on_each_member's_sign": {"agree": 2, "disagree": 0}, "on_each_pair's_order": {"agree": 1, "disagree": 0}, "mean_difference": 0.275, "mean_absolute_difference_as_percent_of_the_mean_size": 27.5, "mean_absolute_difference_in_changes_between_members_as_percent_of_their_mean_size": 208.3}}}]}